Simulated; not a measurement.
{"formula": "Ba8In6O17", "space_group": "C2/m", "property": "effective masses", "method": {"name": "r²SCAN without spin–orbit coupling or phonons, as the bare bands' conductivity masses, averaged over each edge's carriers at 300 K", "program": "The DFT code and BoltzTraP2 26.3.1"}, "notes": ["A carrier's mass is the harmonic mean over directions.", "The distance to the next band is the least at one k-point, among the states within 0.1 eV of the edge.", "The remaining notes are on the crystal's structure and ground state.", "The gap of an oxide of Zn, Cd, In or tetravalent Sn in r²SCAN is often half the real one."], "caution": "Some of these results are doubtful; see the notes after them.", "values": {"electron_mass_mₑ": 0.43, "electron_masses_by_direction_mₑ": {"along [10−1]": 0.38, "along b": 0.41, "along [101]": 0.53}, "electron_density_of_states_mass_mₑ": 0.42, "effective_density_of_conduction_states_at_300_K_per_cm3": 6.9e+18, "conduction_bottom_at": "Γ", "distance_to_the_next_conduction_band_eV": 0.77, "hole_mass_mₑ": 1.4, "hole_masses_by_direction_mₑ": {"along [10−1]": 0.53, "along b": 6.5, "along [101]": 8.9}, "hole_density_of_states_mass_mₑ": 2.2, "effective_density_of_valence_states_at_300_K_per_cm3": 8e+19, "valence_top_at": "Γ", "distance_to_the_next_valence_band_eV": 0.09}, "structure": {"cell": {"a": 6.122, "b": 29.406, "c": 6.107, "beta": 90.07}, "sites": [["Ba", "8j", 0.2429, 0.2055, 0.7654], ["Ba", "8j", 0.2431, 0.4316, 0.2573], ["In", "4i", 0.2368, 0, 0.2361], ["In", "8j", 0.229, 0.3598, 0.726], ["O", "2a", 0, 0, 0], ["O", "2b", 0, 0.5, 0], ["O", "2c", 0, 0, 0.5], ["O", "4g", 0, 0.3629, 0], ["O", "4h", 0, 0.1339, 0.5], ["O", "4h", 0, 0.3415, 0.5], ["O", "8j", 0.1841, 0.2074, 0.1946], ["O", "8j", 0.189, 0.432, 0.6927]], "relaxed_in": "r²SCAN", "starting_structure": "a calculated one from the Materials Project"}, "ground_state": {"method": "r²SCAN", "program": "dft", "energy_above_hull_meV_per_atom": 80, "magnetic_order": "none"}, "notes_on_the_results": {"notes": ["The gap of these bands, 0.94 eV, is well under HSE06's with spin–orbit coupling, 1.66, so their edges may be other states than the real ones, or have other shapes.", "The remaining notes are on the crystal's structure and ground state.", "The crystal's relaxation began in space group P-1 with 31 atoms in the primitive cell, and ended within 0.03 Å of the higher symmetry of space group C2/m."], "on_the_method": {"known_error": "These bands' gap is far from HSE06's, which our tests don't cover, and a light band's mass can then be off by a factor of two or more."}}, "run_times": {"this_property": ["r²SCAN single point with band energies, 6 runs (31 atoms, 50 k-points): from 20 s (bands at 20 k-points) to 69 s (bands at 320 k-points) on 16 vCPUs (AMD EPYC), summing to 4.8 min.", "BoltzTraP2, band interpolation and Boltzmann transport (31 atoms, 7 bands, 603 irreducible k-points): 34 s on 4 vCPUs (AMD EPYC).", "Together these used 79 vCPU-minutes."]}}